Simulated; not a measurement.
{"formula": "Pb2TiO4", "space_group": "Pnma", "property": "barrier to an ion's migration", "of": {"ion": "O", "charge": -2, "mechanism": "interstitial", "path": "the easiest"}, "method": {"name": "a search for hops in the learned potential PET-MAD, which gave no path to be calculated in r²SCAN", "program": "UPET 0.3.1 and ASE 3.30", "known_error": "For insulators' own interstitials we have compared only four barriers with measurements, and plain r²SCAN was 0.2 to 0.4 eV too low for F in three fluorites, and 0.06 for Ag in AgBr."}, "notes": ["Within one search, any second potential only recalculates the energies, with no atom moved, and its figures aren't given here.", "The values leave out spin–orbit coupling.", "The remaining notes are on the crystal's structure and ground state.", "The gap in r²SCAN is typically 20 to 30% too narrow, by our tests.", "With spin–orbit coupling a gap in r²SCAN is usually too narrow, so it needn't be nearer the real one than the gap without."], "caution": "The crystal's structure or ground state is in some doubt; see the notes after the results.", "structure": {"cell": {"a": 11.866, "b": 7.437, "c": 5.643}, "sites": [["Pb", "4a", 0, 0, 0], ["Pb", "4c", 0.2194, 0.25, 0.4924], ["Ti", "4c", 0.4015, 0.25, 0.9314], ["O", "4c", 0.0416, 0.25, 0.708], ["O", "4c", 0.4111, 0.25, 0.2548], ["O", "8d", 0.1672, 0.5589, 0.2909]], "relaxed_in": "r²SCAN", "starting_structure": "a calculated one from the Alexandria database"}, "values": {"barrier_eV": null}, "ground_state": {"method": "r²SCAN", "program": "dft", "energy_above_hull_meV_per_atom": 104, "magnetic_order": "none"}, "notes_on_the_results": {"notes": ["No barrier is given, since the perfect crystal is unstable in the learned potential PET-MAD: relaxed from small random shifts, its atoms end up to 0.5 Å from their sites, and its energy falls by 10 meV per atom, which is too far for the search to follow hops between those sites. That rests on structures that the potential relaxed and DFT didn't.", "The remaining notes are on the crystal's structure and ground state.", "Another structure of this formula, one built by analogy in space group P4_2/mbc, lies 84 meV per atom below the crystal."]}, "run_times": {"this_property": ["The learned potential PET-MAD, relaxations and nudged elastic bands for an interstitial's hops, unfinished (57 atoms): 43 s on 16 vCPUs (AMD EPYC)."]}}